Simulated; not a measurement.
{"series": "Permittivity and gap: perovskite BiMO₃, stress-free", "what_changes": "M", "about": "These values are gathered from the members' own records, and the series may have further members that aren't given here. A pair of members is compared in the methods that have both. The methods disagree on it if two put it in opposite orders, each by more than any stated margin, and it's otherwise too close to tell if one is within that margin. Signs are counted likewise. A percentage is null where the mean size is within the margin. Agreement between methods doesn't show that they're right.", "quantities": [{"quantity": "1000 over the mean static permittivity", "methods_and_checks": ["DFT in VASP at 0 K, in small ordered cells, from structures that the learned potential PET-MAD proposed. Each functional has its own relaxations. A ferroelectric cell's permittivity is that of one frozen domain. So a dopant or strain that makes it more polar can lower it here, and yet raise it at room temperature, by bringing the Curie point nearer. No such permittivity has a check against measurements. Of the checks against measurements that bear on such cells, r²SCAN+rVV10 passed 2 and missed none, as the members' records say."], "members": [{"member": "Al", "note": "By formal charges, its ions' shifts give a polarisation in µC/cm² of 53.8 in r²SCAN+rVV10, 50.2 in PBEsol and 48.3 in the LDA. Its own record lists a doubt.", "r²SCAN+rVV10": 18.6, "PBEsol": 18.6, "LDA": 18.3}, {"member": "Sc", "note": "By formal charges, its ions' shifts give a polarisation in µC/cm² of 73.3 in r²SCAN+rVV10, 71.8 in PBEsol and 0 in the LDA. The perovskite cell ends in another form in the LDA than in r²SCAN+rVV10 and PBEsol, so their values are for different structures, in which some distances differ by about 0.6 Å or more, even at one volume. Its own record lists a doubt.", "r²SCAN+rVV10": 23.5, "PBEsol": 23.9, "LDA": 13.9}], "agreement": {"margin": 0.4, "all methods": {"on_each_member's_sign": {"agree": 2, "disagree": 0}, "on_each_pair's_order": {"agree": 0, "disagree": 1}}, "PBEsol against r²SCAN+rVV10": {"on_each_member's_sign": {"agree": 2, "disagree": 0}, "on_each_pair's_order": {"agree": 1, "disagree": 0}, "mean_difference": 0.2, "mean_absolute_difference_as_percent_of_the_mean_size": 1.0, "mean_absolute_difference_in_changes_between_members_as_percent_of_their_mean_size": 8.2}, "LDA against r²SCAN+rVV10": {"on_each_member's_sign": {"agree": 2, "disagree": 0}, "on_each_pair's_order": {"agree": 0, "disagree": 1}, "mean_difference": -4.95, "mean_absolute_difference_as_percent_of_the_mean_size": 23.5, "mean_absolute_difference_in_changes_between_members_as_percent_of_their_mean_size": 189.8}}}, {"quantity": "the permittivity between fields of ±1 MV/cm along the most polarisable axis", "methods_and_checks": ["DFT in VASP at 0 K, in small ordered cells, from structures that the learned potential PET-MAD proposed. Each functional has its own relaxations. For such cells it has no check against measurements."], "members": [{"member": "Al", "note": "Its own record lists a doubt.", "r²SCAN+rVV10": 54.7, "PBEsol": 54.5, "LDA": 55.5}, {"member": "Sc", "note": "The perovskite cell ends in another form in the LDA than in r²SCAN+rVV10 and PBEsol, so their values are for different structures, in which some distances differ by about 0.6 Å or more, even at one volume. Its own record lists a doubt.", "r²SCAN+rVV10": 44.0, "PBEsol": 42.2, "LDA": 125.0}], "agreement": {"margin": 1.6, "all methods": {"on_each_member's_sign": {"agree": 2, "disagree": 0}, "on_each_pair's_order": {"agree": 0, "disagree": 1}}, "PBEsol against r²SCAN+rVV10": {"on_each_member's_sign": {"agree": 2, "disagree": 0}, "on_each_pair's_order": {"agree": 1, "disagree": 0}, "mean_difference": -1.0, "mean_absolute_difference_as_percent_of_the_mean_size": 2.0, "mean_absolute_difference_in_changes_between_members_as_percent_of_their_mean_size": 15.0}, "LDA against r²SCAN+rVV10": {"on_each_member's_sign": {"agree": 2, "disagree": 0}, "on_each_pair's_order": {"agree": 0, "disagree": 1}, "mean_difference": 40.9, "mean_absolute_difference_as_percent_of_the_mean_size": 82.9, "mean_absolute_difference_in_changes_between_members_as_percent_of_their_mean_size": 749.5}}}, {"quantity": "the gap, in eV", "methods_and_checks": ["DFT in VASP at 0 K, in small ordered cells, from structures that the learned potential PET-MAD proposed. Each functional has its own relaxations, but for the hybrids and any G₀W₀, which are on the r²SCAN+rVV10 structures. Of the checks against measurements that bear on such cells, HSE06 passed 1 and missed none, as the members' records say."], "members": [{"member": "Al", "note": "Its own record lists a doubt.", "r²SCAN+rVV10": 3.38, "PBEsol": 2.83, "LDA": 2.85, "HSE06": 4.03, "dielectric-dependent hybrid": 4.12}, {"member": "Sc", "note": "The perovskite cell ends in another form in the LDA than in r²SCAN+rVV10 and PBEsol, so their values are for different structures, in which some distances differ by about 0.6 Å or more, even at one volume. Its own record lists a doubt.", "r²SCAN+rVV10": 3.51, "PBEsol": 3.08, "LDA": 2.84, "HSE06": 4.25, "dielectric-dependent hybrid": 4.34}], "agreement": {"margin": 0.02, "all methods": {"on_each_member's_sign": {"agree": 2, "disagree": 0}, "on_each_pair's_order": {"agree": 0, "disagree": 0, "too_close_to_tell": 1}}, "PBEsol against r²SCAN+rVV10": {"on_each_member's_sign": {"agree": 2, "disagree": 0}, "on_each_pair's_order": {"agree": 1, "disagree": 0}, "mean_difference": -0.49, "mean_absolute_difference_as_percent_of_the_mean_size": 14.2, "mean_absolute_difference_in_changes_between_members_as_percent_of_their_mean_size": 92.3}, "LDA against r²SCAN+rVV10": {"on_each_member's_sign": {"agree": 2, "disagree": 0}, "on_each_pair's_order": {"agree": 0, "disagree": 0, "too_close_to_tell": 1}, "mean_difference": -0.6, "mean_absolute_difference_as_percent_of_the_mean_size": 17.4, "mean_absolute_difference_in_changes_between_members_as_percent_of_their_mean_size": 107.7}, "HSE06 against r²SCAN+rVV10": {"on_each_member's_sign": {"agree": 2, "disagree": 0}, "on_each_pair's_order": {"agree": 1, "disagree": 0}, "mean_difference": 0.695, "mean_absolute_difference_as_percent_of_the_mean_size": 20.2, "mean_absolute_difference_in_changes_between_members_as_percent_of_their_mean_size": 69.2}, "dielectric-dependent hybrid against r²SCAN+rVV10": {"on_each_member's_sign": {"agree": 2, "disagree": 0}, "on_each_pair's_order": {"agree": 1, "disagree": 0}, "mean_difference": 0.785, "mean_absolute_difference_as_percent_of_the_mean_size": 22.8, "mean_absolute_difference_in_changes_between_members_as_percent_of_their_mean_size": 69.2}}}]}